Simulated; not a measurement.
{"fragment": "SiH3", "formula": "SiH3", "covered_by": "Cl*, 6 in the cell, or 4.4 a nm²", "face": "Mo₃Si(110)", "about": "Part of a network of reactions for the thermal atomic layer deposition of Mo3Si on itself. The slab was cut from the crystal at rev-vdW-DF2's lattice (a = 4.891 Å), and is 6.7 Å thick, with its lowest 44% of atoms held and Si outermost. In rev-vdW-DF2 it had the lowest surface energy of 15 endings of 5 low-index faces that aren't polar, each in its smallest cell, at chemical potentials midway between those of the film's equilibria with its two neighbouring solids. In rev-vdW-DF2's tests of this slab with Cl, CO and an adatom, a finer k-mesh than the energies' moved an energy of adsorption by up to 0.008 eV (0.5%), a wider cell (where the site was the same) by 0.005 eV (0.3%), and more held layers by 0.05 eV (3.1%), where the percentages are of those energies' mean size.", "method": "Plane-wave PAW DFT in our DFT code. rev-vdW-DF2 made the structures and vibrations, from starts that learned potentials proposed, and r²SCAN+rVV10, optB88-vdW and RPBE are single points on those structures. optB88-vdW is close kin to rev-vdW-DF2, so their agreement shows little. RPBE has no dispersion, so it binds large fragments too weakly, to the slab and to each other. A star marks what is adsorbed. Energies are electronic, with no zero-point energy unless they say so. PET-MAD ran with D3 dispersion. The slab is Mo48Si24, with its lowest 32 atoms held, in a cell of 1.35 nm² by 22.5 Å, with a dipole correction. Its k-mesh is 2×2 shifted for structures and 3×3 shifted for energies, which are extrapolated from a Gaussian smearing of 0.2 eV. Each energy had a search for lower electronic states. rev-vdW-DF2's also tested for a magnet, and the other methods have spin only where it found one. In a bond or a structure the slab's atoms are marked (s) and the layer's (l), and z is from the slab's highest atom under the layer alone. Atoms count as bonded within 1.22 times the sum of their covalent radii plus 0.1 Å, and hollows of different stacking aren't told apart. Wavenumbers are with the slab held still, so by the reduced mass the stretch of a bond to one of its atoms is too low, by up to about half where that atom is much the lighter. The layer is held still too, so the stretch of a heavy atom's bond to one of its light atoms can be several times too low. The layer's copies are spectators, and whatever the equation names is added to them. Every structure has that same count, which stay whole on the slab but are arranged anew, and its energy is taken against the layer alone, as its own search arranged it, which needn't be the lowest way. What is added can squeeze the spectators into the rest of a small cell, which can cost more than on a wide face at this coverage. Only a metal atom that is added, bare or in a complex, may bond to spectators, and not if one of its ligands is their like. Any other bond to one counts as another species, and so as another step. Whether such a layer would form, or last at a process's temperature, isn't tested here.", "the_layer_alone_in_rev-vdW-DF2": {"copies_by_their_bonds": {"Cl to 1 Mo and 1 Si": 6}}, "known_errors": ["Against 9 binding energies of H, O and small molecules on Ru, Rh and Ir, derived from measurements, the mean absolute error was 0.33 eV (29% of the mean size) in rev-vdW-DF2, 0.49 (43%) in r²SCAN+rVV10, 0.33 (29%) in optB88-vdW and 0.29 (25%) in RPBE. In rev-vdW-DF2, all of them were too strong. RPBE's error is mostly that of NH₃ and two alkanes, which it binds too weakly or not at all. In rev-vdW-DF2, 7 differences between them of over 0.2 eV (0.61 on average) were 25% off, and 100% had the right sign. So rev-vdW-DF2 missed our pass mark (0.2 eV and 25%, with differences under 50% off and 85% right in sign). Trends between faces are barely tested. No measured case had a halogen, a precursor or a large ligand, or was on Mo or a compound.", "That check is of clean faces. Among spectators only two values were checked, water's binding among O on Ru and CO's barrier to burning among O on Rh (with 0.44 of a layer, against the measured 0.5), and the mean absolute error was 0.18 eV (20% of the mean size) in rev-vdW-DF2, 0.33 (37%) in r²SCAN+rVV10, 0.18 (21%) in optB88-vdW and 0.27 (30%) in RPBE. These are too few for a pass.", "A lower arrangement may exist. A fragment that is no step's reactant has seldom had such a start.", "Of 161 random states and tops on covered faces, a search twice as long from another seed found one lower by over 0.1 eV for 29 (18%), by 1.12 eV at most, and only a higher one for 25. It found one for 1 of the 2 that had none.", "In 14 random cases with no spin in the narrower cells, VASP's r²SCAN+rVV10 gave the saddles' heights over their two ends within 0.008 eV of this program's on average (1.0% of their mean size), and 0.04 eV at worst."], "search": "The learned potential PET-MAD relaxed 64 starts, and then 32 changes to the lowest. Some were set aside, as it bonded to a spectator (13 starts). Another learned potential relaxed the lowest again. DFT relaxed 5 of the proposed structures.", "reaction": "SiH4(g) → SiH3* + 0.5 H2(g)", "its_energy_eV": {"covered": {"rev-vdW-DF2": -1.34, "r²SCAN+rVV10": -1.52, "optB88-vdW": -1.18, "RPBE": -0.79, "range": "0.73 eV, 60% of their mean size (0.34 eV without RPBE)", "signs": "agree"}, "clean": {"rev-vdW-DF2": -1.18, "r²SCAN+rVV10": -1.31, "optB88-vdW": -0.98, "RPBE": -0.67}}, "rise_from_the_clean_face_eV": {"rev-vdW-DF2": -0.16, "r²SCAN+rVV10": -0.2, "optB88-vdW": -0.2, "RPBE": -0.11, "range": "0.09 eV, 54% of their mean size (0.04 eV without RPBE)", "signs": "agree"}, "in_rev-vdW-DF2": {"bonded": "Si to 2 Mo and 2 Si; H to 1 Mo (×2)", "bonded_on_the_clean_face": "Si to 2 Mo and 2 Si; H to 1 Mo (×2)", "bonds_to_the_slab_Å": {"Si1–Si(s)": [2.33, 2.92], "Si1–Mo(s)": [2.48, 2.55], "H2–Mo(s)": [1.82], "H4–Mo(s)": [1.78]}, "own_bonds_Å": {"Si1–H2": 1.72, "Si1–H3": 1.49, "Si1–H4": 1.85}, "bader_charge_e": -0.31, "bader_charges_e": {"Si1": 1.17, "H2": -0.5, "H3": -0.6, "H4": -0.38}, "work_function_eV": {"the_layer_alone": 5.11, "with_it": 4.87}, "wavenumbers_cm-1": "185 205 352 460 487 575 651 729 1079 1571 1668 2186", "to_the_nearest_spectators_Å": ["H4–Cl(l) 3.48", "Si1–Cl(l) 3.50", "H2–Cl(l) 3.65"], "structure_Å": "Si1 0.00 0.00 1.42; H2 -1.00 1.39 1.26; H3 -0.08 -0.01 2.90; H4 0.37 -1.81 1.32; Mo(s) 0.03 -1.67 -0.42; Mo(s) -0.78 1.43 -0.54; Si(s) -2.37 -0.87 -0.05; Si(s) 1.72 0.61 -0.02; Cl(l) 2.76 -4.31 1.71; Cl(l) -3.48 -0.03 1.72; Cl(l) -3.51 3.98 1.78"}, "run_times": ["a search for a fragment's layers with the learned potential PET-MAD (92 atoms): 3,029 s on 16 vCPUs (AMD EPYC).", "anneals by molecular dynamics, and relaxations with a learned potential, and not DFT (78 atoms): 100 s on one shared H100.", "relaxations with a learned potential, and not DFT, 2 runs (78 to 82 atoms): 1 to 2 s each on one shared H100.", "rev-vdW-DF2 relaxation of a slab in our DFT code, 10 runs (78 to 82 atoms): 42 to 130 s each on 16 vCPUs (AMD EPYC, Intel Xeon).", "rev-vdW-DF2 single point on a slab in our DFT code, with a search for lower electronic states, 3 runs (78 to 82 atoms): 28 to 267 s each on 16 vCPUs (AMD EPYC).", "a search for a fragment's poses with the learned potential PET-MAD (76 atoms): 140 s on 16 vCPUs (AMD EPYC).", "a search for a fragment's poses among spectators with the learned potential PET-MAD (82 atoms): 346 s on 16 vCPUs (Intel Xeon).", "r²SCAN+rVV10 single point on a slab in our DFT code, with a search for lower electronic states, 2 runs (78 to 82 atoms): 134 to 283 s each on 16 vCPUs (AMD EPYC, Intel Xeon).", "optB88-vdW single point on a slab in our DFT code, with a search for lower electronic states, 2 runs (78 to 82 atoms): 53 to 61 s each on 16 vCPUs (AMD EPYC).", "RPBE single point on a slab in our DFT code, with a search for lower electronic states, 2 runs (78 to 82 atoms): 48 to 52 s each on 16 vCPUs (AMD EPYC).", "rev-vdW-DF2 force constants of an adsorbate by finite differences in our DFT code (82 atoms): 479 s on 16 vCPUs (AMD EPYC)."]}